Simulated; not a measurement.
{"formula": "CaYNi2", "space_group": "R3m", "property": "orbital make-up of the electronic states", "method": {"name": "r²SCAN+rVV10, with Löwdin's projections of the states", "program": "our DFT code", "known_error": "In our tests on 61 crystals, our DFT code and VASP agreed within 0.05 eV on a centre and 1 point on a share nine times in ten, but another choice of orbitals often changes a share by 10 to 60% of itself, and typically moves a centre by 0.1 eV, or by 0.3 for an early metal's d and 0.7 for a metal's p."}, "notes": ["Our DFT code projects the states on free atoms' orbitals, made orthogonal by Löwdin's method, and our own script averages over energy, so counts and shares are approximate.", "A shell's centre is the mean energy of the middle 80% of its filled states, over all its element's atoms, and its marks are the means around their 10% and 90% points. Its count includes its share of the bonds, so a formally empty shell has one too.", "Energies are from the Fermi level, and states are counted down to −12 eV, or −17 for Y 4d. A shell may have gaps between its marks, so its centre is a mean and needn't be a level. Weight in a distant band can pull a mark far out, and the centre too.", "Densities of states are of both spins, and are converged to about 5%, except beside narrow peaks and in dips. Those at the Fermi level are averaged over about 0.1 eV, so beside a steep edge they take in its tail.", "The rest of the states lies in shells that aren't named, such as most elements' outer s, or in no orbital, as between the atoms. Most metals' empty p shells aren't projected on, so their neighbours' counts and shares take in part of that weight.", "The empty d shell of Ca is projected on for the shares, and not for the counts.", "The d shells of Ca and Y are wide enough to take in part of the neighbours' states, so their weight in the filled states and at the Fermi level can be too high."], "caution": "The crystal's structure or ground state is in some doubt; see the notes after the results.", "structure": {"cell": {"a": 3.94, "c": 21.07}, "sites": [["Ca", "3a", 0, 0, 0], ["Y", "3a", 0, 0, 0.1736], ["Ni", "3a", 0, 0, 0.4267], ["Ni", "3a", 0, 0, 0.7609]], "relaxed_in": "r²SCAN+rVV10", "starting_structure": "a calculated one from the Alexandria database"}, "values": {"filled_shells": {"Y 4d": {"electrons_per_atom": 2.1, "centre_eV": -2.05, "lower_mark_eV": -3.9, "upper_mark_eV": -0.4}, "Ni 3d": {"electrons_per_atom": 8.9, "centre_eV": -2.25, "lower_mark_eV": -3.4, "upper_mark_eV": -0.9}}, "states_at_the_fermi_level_per_eV_per_atom": 0.55, "mean_states_per_eV_per_atom_in_ranges_from_the_fermi_level": {"−1.5 to 0 eV": 1.1, "−0.3 to 0 eV": 0.48, "0 to 0.3 eV": 0.97, "0 to 1.5 eV": 0.93}, "shares_at_the_fermi_level_percent": {"Ni 3d": 35, "Y 4d": 27, "Ca 3d": 15, "the rest": 22}, "states_at_the_fermi_level_per_eV_per_atom_of_its_element": {"Ca 3d": 0.34, "Y 4d": 0.6, "Ni 3d": 0.39}}, "ground_state": {"method": "r²SCAN+rVV10", "program": "our DFT code", "energy_above_hull_meV_per_atom": 98, "magnetic_order": "ferromagnetic", "kind_of_order_is_decided_in_this_method": false}, "notes_on_the_results": {"notes": ["Within 1.5 eV of the Fermi level the density of states, per eV and atom and averaged over about 0.1 eV, is highest (1.70) at −1.10 eV. Within 1.5 eV of the Fermi level it is lowest (0.46) at −0.10 eV.", "The remaining notes are on the crystal's structure and ground state.", "The magnetic order is undecided, since the lowest states are too close to rank with confidence. DFT often gives a metal weak moments that the real one lacks, so this one's may not be real."]}, "run_times": {"this_property": ["Our DFT code, r²SCAN+rVV10 single point with density of states, 2 runs (4 atoms, 11×11×11 k-mesh, 19×19×19 k-mesh for the density of states, spin-polarised): 48 s to 1.8 min each on 16 vCPUs.", "Of these, the runs added for the analysis of the shells (methods run: r²SCAN+rVV10) used 13 vCPU-minutes.", "Of these, the runs added for the analysis of the Fermi level (methods run: r²SCAN+rVV10) used 28 vCPU-minutes.", "A calculation may also rest on runs that weren't added for it."]}}